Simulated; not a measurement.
{"series": "Core levels after a step on β-Si₃N₄(0001) with 6.0 NH₂ and 6.0 NH per nm²: SiHL₃ binds at N–H and loses L as HL", "what_changes": "the ligand L", "about": "These values are gathered from the members' own records, and the series may have further members that aren't given here. A pair of members is compared in the methods that have both. The methods disagree on it if two put it in opposite orders, each by more than any stated margin, and it's otherwise too close to tell if one is within that margin. Signs are counted likewise. A percentage is null where the mean size is within the margin. Agreement between methods doesn't show that they're right.", "quantities": [{"quantity": "Si 2p3/2 binding energy from the clean face's vacuum level, in eV", "methods_and_checks": ["Plane-wave PAW DFT in VASP 6.6.1, as the difference of total energies with and without a core hole, corrected on a surface for the hole's periodic images. Each functional takes the same structure, which r²SCAN+rVV10 in our DFT code relaxed, mostly from a learned potential's proposal. Each element's binding energies are tied to one measured line, so the functionals' agreement on their size shows little, and it's their changes between members that test them. The runs have a frozen core, and on our test molecules r²SCAN's 2p shifts of Al, Si, P and S were on average 6 to 7% larger than all-electron PySCF's, by up to 0.6 eV, and some metals' were off by as large a share or more. A small shift whose initial- and final-state parts nearly cancel can be off by a larger one. A member with unlike atoms of an element gives the sort that its note names. Unless the quantity names an element, that atom can be of another element from one member to the next, as the one that binds comes first. Outside metals each face has its own zero, its vacuum level, so a change of binding energy between faces includes that of their potentials, and spectra wouldn't show it as it stands. Members can differ in their site and coverage, and their own records have the known errors."], "members": [{"member": "Cl", "note": "2p3/2 of Si in Cl2HSi, bonded to H and 2 Cl, and to N of the surface; its sort is unchecked against measurements", "r²SCAN": 106.66, "HSE06": 106.72, "PBEsol": 106.48}, {"member": "NMe₂", "note": "2p3/2 of Si in C4H13N2Si, bonded to H and 2 N, and to N of the surface; its sort is unchecked against measurements", "r²SCAN": 105.12, "HSE06": 105.14, "PBEsol": 105.01}], "agreement": {"margin": 0.1, "all methods": {"on_each_member's_sign": {"agree": 2, "disagree": 0}, "on_each_pair's_order": {"agree": 1, "disagree": 0}}, "HSE06 against r²SCAN": {"on_each_member's_sign": {"agree": 2, "disagree": 0}, "on_each_pair's_order": {"agree": 1, "disagree": 0}, "mean_difference": 0.04, "mean_absolute_difference_as_percent_of_the_mean_size": 0.0, "mean_absolute_difference_in_changes_between_members_as_percent_of_their_mean_size": 2.6}, "PBEsol against r²SCAN": {"on_each_member's_sign": {"agree": 2, "disagree": 0}, "on_each_pair's_order": {"agree": 1, "disagree": 0}, "mean_difference": -0.145, "mean_absolute_difference_as_percent_of_the_mean_size": 0.1, "mean_absolute_difference_in_changes_between_members_as_percent_of_their_mean_size": 4.5}}}, {"quantity": "shift from the substrate's own line, of a surface atom that the species has changed, in eV", "methods_and_checks": ["Plane-wave PAW DFT in VASP 6.6.1, as the difference of total energies with and without a core hole, corrected on a surface for the hole's periodic images. Each functional takes the same structure, which r²SCAN+rVV10 in our DFT code relaxed, mostly from a learned potential's proposal. Each element's binding energies are tied to one measured line, so the functionals' agreement on their size shows little, and it's their changes between members that test them. The runs have a frozen core, and on our test molecules r²SCAN's 2p shifts of Al, Si, P and S were on average 6 to 7% larger than all-electron PySCF's, by up to 0.6 eV, and some metals' were off by as large a share or more. A small shift whose initial- and final-state parts nearly cancel can be off by a larger one. A member with unlike atoms of an element gives the sort that its note names. Unless the quantity names an element, that atom can be of another element from one member to the next, as the one that binds comes first. Outside metals each face has its own zero, its vacuum level, so a change of binding energy between faces includes that of their potentials, and spectra wouldn't show it as it stands. Members can differ in their site and coverage, and their own records have the known errors."], "members": [{"member": "Cl", "note": "1s of surface N bonded to H and Si, and to Si of the species; its sort is unchecked against measurements", "r²SCAN": 1.26, "HSE06": 1.26, "PBEsol": 1.19}, {"member": "NMe₂", "note": "1s of surface N bonded to H and Si, and to Si of the species; its sort is unchecked against measurements", "r²SCAN": 0.99, "HSE06": 0.97, "PBEsol": 0.93}], "agreement": {"margin": 0.1, "all methods": {"on_each_member's_sign": {"agree": 2, "disagree": 0}, "on_each_pair's_order": {"agree": 1, "disagree": 0}}, "HSE06 against r²SCAN": {"on_each_member's_sign": {"agree": 2, "disagree": 0}, "on_each_pair's_order": {"agree": 1, "disagree": 0}, "mean_difference": -0.01, "mean_absolute_difference_as_percent_of_the_mean_size": 0.9, "mean_absolute_difference_in_changes_between_members_as_percent_of_their_mean_size": 7.4}, "PBEsol against r²SCAN": {"on_each_member's_sign": {"agree": 2, "disagree": 0}, "on_each_pair's_order": {"agree": 1, "disagree": 0}, "mean_difference": -0.065, "mean_absolute_difference_as_percent_of_the_mean_size": 5.8, "mean_absolute_difference_in_changes_between_members_as_percent_of_their_mean_size": 3.7}}}]}